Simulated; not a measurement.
{"formula": "LiN3", "space_group": "R-3m", "property": "relaxed structure and ground state", "method": {"name": "RPBE", "program": "dft", "in_general": "The crystal is relaxed with density functional theory in a plane-wave PAW code, using RPBE, a GGA functional, with spin. DFT starts from a learned potential's guess (PET-MAD or PET-OMat) where that lies near the starting structure, and from the starting structure too where the guess goes far. A few collinear magnetic orders are tried wherever a moment survives, and the relaxation keeps the starting symmetry unless such an order lowers it. All this is at 0 K, for perfectly ordered crystals, without zero-point energy, spin–orbit coupling, a Hubbard U or long-range dispersion forces."}, "values": {"volume_Å3_per_atom": 12.43, "density_g_per_cm3": 1.64, "formation_energy_eV_per_atom": 0.013, "band_gap_eV": 3.94, "least_direct_gap_eV": 4.41, "magnetic_order": "none"}, "structure": {"cell": {"a": 3.44, "c": 14.553}, "sites": [["Li", "3a", 0, 0, 0], ["N", "3b", 0, 0, 0.5], ["N", "6c", 0, 0, 0.4185]], "relaxed_in": "RPBE", "starting_structure": "a calculated one from the Materials Project", "before_relaxation": {"space_group": "C2/m", "cell": {"a": 5.503, "b": 3.269, "c": 4.84, "beta": 104.78}, "sites": [["Li", "2a", 0, 0, 0], ["N", "2d", 0, 0.5, 0.5], ["N", "4i", 0.3846, 0, 0.2592]]}}, "notes_on_the_results": {"notes": ["Relaxed LiN₃: space group R-3m, 4 atoms in the primitive cell, 12.43 Å³ per atom, 1.64 g/cm³", "The crystal began in space group C2/m with 4 atoms in the primitive cell, and ended within 0.03 Å of this higher symmetry.", "Neighbours: Li has 6 N at 2.34 Å [LiN₆ octahedron, angles 85 to 95°]. N1 has 2 N at 1.19 Å (180° apart). N2 has 1 N at 1.19 Å and 3 Li at 2.34 Å. The shortest Li–Li distance is 3.44 Å.", "Formation energy: 0.013 eV per atom, from bcc Li (space group Im-3m) and N₂ molecules.", "Magnetism: no moments survive from a start with parallel spins.", "Band gap (RPBE): 3.94 eV, indirect, from the zone-boundary point k = (0, 0, 1.5) to a point near k = (0.47, 0, 0.75). The least direct gap is 4.41 eV, at a point near k = (0, 0.44, 1.5). Here k is in the reciprocal axes of the conventional cell."]}, "run_times": {"this_calculation": ["RPBE single point (4 atoms, 196 k-points, spin-polarised): 4 s on 4 vCPUs (AMD EPYC).", "RPBE relaxation, 3 runs (4 atoms): from 4 s (192 k-points, 5 steps) to 5 s (768 k-points, 2 steps) on 4 vCPUs (AMD EPYC), summing to 14 s.", "RPBE single point with band energies, 3 runs (4 atoms, 192 k-points): from 3 s (bands at 67 k-points) to 5 s (bands at 297 k-points) on 4 vCPUs (AMD EPYC), summing to 12 s.", "Together these used 2.0 vCPU-minutes."]}}